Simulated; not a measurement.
{"formula": "ZnSe2O5", "space_group": "Pbcn", "property": "band gap", "method": {"name": "HSE06, without phonons or spin–orbit coupling, but for the values that name the coupling", "program": "dft"}, "structure": {"cell": {"a": 6.801, "b": 10.436, "c": 6.055}, "sites": [["Zn", "4c", 0, 0.0597, 0.25], ["Se", "8d", 0.1319, 0.3453, 0.0296], ["O", "4c", 0, 0.4309, 0.25], ["O", "8d", 0.1579, 0.0668, 0.5448], ["O", "8d", 0.1951, 0.2097, 0.1569]], "relaxed_in": "r²SCAN", "starting_structure": "a calculated one from the Materials Project"}, "values": {"band_gap_eV": 4.41, "gap_type": "direct", "valence_top_at": "Γ", "conduction_bottom_at": "Γ", "least_direct_gap_eV": 4.41, "band_gap_with_spin_orbit_eV": 4.41}, "ground_state": {"method": "r²SCAN", "program": "dft", "energy_above_hull_meV_per_atom": 0, "band_gap_eV": 3.51, "magnetic_order": "none"}, "notes_on_the_results": {"notes": ["Spin–orbit coupling doesn't change the gap in r²SCAN on this structure, and so is taken not to change HSE06's."], "on_the_method": {"known_error": "In our tests on crystals other than halides to which it gave 4 to 6 eV, HSE06 missed 14 measured band gaps by 0.4 eV on average, nearly always too narrow, and 28 edges of absorption by as much, either way."}}, "run_times": {"this_property": ["HSE06 single point with band energies (32 atoms, 18 k-points, bands at 1 k-point): 40 s on 16 vCPUs (AMD EPYC).", "r²SCAN+SOC single point with band energies (32 atoms, 24 k-points, with a search for the band edges over many further k-points): 32 s on 16 vCPUs (AMD EPYC).", "Together these used 19 vCPU-minutes.", "Of these, the runs added for a study of the band edges with spin–orbit coupling (methods run: r²SCAN+SOC) used 8.5 vCPU-minutes.", "A calculation may also rest on runs that weren't added for it."]}}